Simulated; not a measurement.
{"material": "amorphous Ga₀.₉La₀.₁O₁.₀₉N₀.₂₇ on 4H-SiC", "family": "amorphous insulators on GaN and silicon carbide", "design": {"channel": "4H-SiC", "host": "Ga", "guest": "La", "share": 0.1, "nitrogen": 0.2}, "what": "one cell of amorphous Ga₀.₉La₀.₁O₁.₀₉N₀.₂₇", "formula": "Ga47La5N14O57", "method": "Quenched from the melt with the learned potential PET-MAD, which also gave the vibrations, and relaxed with its cell in r²SCAN (our DFT code). The gap with vibrations is from one snapshot, so its difference from the gap at rest is noisy. A gap is at Γ. It passes over one filled level for every 20 anions, and up to as many empty ones that are spread over fewer than ten atoms. The optical permittivity is from r²SCAN in VASP.", "check_against_measurements": {"summary": "Barriers for holes were compared with 18 photoemission values from three groups, mostly of simple oxides on GaN. A change of insulator within one group's values was 0.63 eV off, against 1.03 eV for predicting no change, but among the metal oxides alone it was hardly better than predicting no change. Barriers for electrons failed the same check (1.6 eV off, no better than no change), and oxynitrides, the interface's own dipole and the other properties are unchecked.", "properties": {"barrier for holes": {"bar": "missed, with an error in a change of 0.63 eV, where 0.5 was allowed and predicting no change gives 1.03", "least_change_taken_as_resolved": "0.65 eV"}}, "failed": {"barrier for electrons": "an error in a change of 1.63 eV, against a bar of 0.50 and 1.60 for predicting no change"}}, "known_limit": "Against 12 measured cases on GaN and SiC, ten of this method's conduction edges were within about 0.8 eV, as often high as low. MgO's was about 3 eV too low, and that of an oxide of Al and Ti 1.5 eV too high. So a change in the barrier for electrons between insulators was no better than predicting none.", "caveats": ["By our own rule, a cell is partly crystallised if its cations' strongest Bragg peak is over half a perfect crystal's. Glassy ones have 0.15 to 0.4 of it, and some lie between.", "The hybrid's gaps of these glasses can miss those of real films by about 2 eV either way. Silica's is 9.9 eV against a measured 8.9 (Afanas'ev and Stesmans, 2000), and MgO's barriers on GaN are 2.3 eV for holes and 0.1 for electrons, against a measured 1.2 and 2.8 (Supardan and colleagues, 2019)."], "quench_ps": 14.7, "partly_crystallised": false, "density_g_cm3": 5.322, "optical_permittivity_zz": 3.883, "gap_ev": {"r2scan": 2.265, "hse06": 3.338, "dielectric_dependent_pbe0": 4.14, "dielectric_dependent_pbe0_with_vibrations": 3.982}, "cations": {"Ga": {"anions_around": 4.213, "median_bond_angstrom": 1.898}, "La": {"anions_around": 6.8, "median_bond_angstrom": 2.539}}, "largest_force_left_ev_angstrom": 0.032, "structure_from_learned_potential": {"lattice_angstrom": [[11.668, 0.0, 0.0], [0.0, 11.668, 0.0], [0.0, 0.0, 11.668]], "sites_fractional": [["La", 0.2563, 0.9576, 0.3473], ["O", 0.2079, 0.3139, 0.0365], ["Ga", 0.1, 0.2356, 0.2871], ["N", 0.6834, 0.1915, 0.7877], ["Ga", 0.9294, 0.0692, 0.0128], ["O", 0.158, 0.5695, 0.2183], ["O", 0.9514, 0.9083, 0.2558], ["Ga", 0.2208, 0.7872, 0.769], ["Ga", 0.0889, 0.4172, 0.7034], ["O", 0.9119, 0.6038, 0.8942], ["O", 0.996, 0.5483, 0.6998], ["O", 0.5445, 0.6579, 0.1076], ["Ga", 0.4495, 0.636, 0.9823], ["Ga", 0.8315, 0.215, 0.3658], ["O", 0.0391, 0.1809, 0.0307], ["Ga", 0.3206, 0.8679, 0.0114], ["O", 0.2937, 0.0018, 0.5625], ["La", 0.8229, 0.7436, 0.3102], ["O", 0.5692, 0.0981, 0.9647], ["Ga", 0.0183, 0.9109, 0.8555], ["O", 0.8355, 0.299, 0.9918], ["O", 0.8435, 0.5433, 0.3767], ["O", 0.4691, 0.6483, 0.4955], ["Ga", 0.6178, 0.2591, 0.2207], ["O", 0.7263, 0.4824, 0.8752], ["O", 0.6134, 0.3442, 0.554], ["Ga", 0.9374, 0.5875, 0.0491], ["O", 0.4627, 0.895, 0.3816], ["N", 0.3376, 0.8787, 0.8472], ["N", 0.5864, 0.0951, 0.2218], ["O", 0.0065, 0.9302, 0.0175], ["Ga", 0.0403, 0.8405, 0.1418], ["Ga", 0.875, 0.4727, 0.7925], ["O", 0.9094, 0.8158, 0.7889], ["O", 0.229, 0.4233, 0.7808], ["O", 0.7389, 0.7761, 0.0142], ["Ga", 0.3709, 0.2902, 0.2396], ["Ga", 0.5007, 0.2609, 0.4833], ["O", 0.6875, 0.7702, 0.4985], ["N", 0.0877, 0.3681, 0.5446], ["Ga", 0.4737, 0.3771, 0.0128], ["O", 0.2568, 0.0209, 0.997], ["Ga", 0.09, 0.7884, 0.5054], ["La", 0.0449, 0.5266, 0.3913], ["N", 0.9234, 0.0604, 0.8464], ["O", 0.5358, 0.718, 0.8738], ["Ga", 0.6202, 0.5868, 0.8173], ["O", 0.0208, 0.3653, 0.2416], ["Ga", 0.4843, 0.066, 0.0956], ["O", 0.7873, 0.0808, 0.0798], ["Ga", 0.4509, 0.7983, 0.7639], ["O", 0.145, 0.1004, 0.2202], ["Ga", 0.1414, 0.0153, 0.6054], ["Ga", 0.5264, 0.796, 0.4861], ["O", 0.6244, 0.5437, 0.3092], ["O", 0.041, 0.466, 0.0387], ["O", 0.1912, 0.1742, 0.8321], ["N", 0.9911, 0.3367, 0.8123], ["O", 0.4194, 0.285, 0.8885], ["Ga", 0.0283, 0.1758, 0.7964], ["Ga", 0.9933, 0.3272, 0.9794], ["O", 0.6825, 0.8631, 0.2201], ["O", 0.3158, 0.7019, 0.0272], ["O", 0.0485, 0.1393, 0.6417], ["O", 0.3682, 0.3181, 0.5475], ["Ga", 0.7274, 0.014, 0.2178], ["Ga", 0.5216, 0.1697, 0.83], ["O", 0.2257, 0.7619, 0.4234], ["N", 0.7976, 0.051, 0.3662], ["N", 0.2304, 0.3304, 0.3081], ["Ga", 0.1534, 0.4233, 0.1563], ["Ga", 0.7761, 0.0472, 0.7724], ["O", 0.2513, 0.5235, 0.4886], ["Ga", 0.9563, 0.0001, 0.3845], ["Ga", 0.2051, 0.1481, 0.0792], ["Ga", 0.4453, 0.0161, 0.6095], ["N", 0.757, 0.3107, 0.2757], ["O", 0.3378, 0.6878, 0.7217], ["O", 0.1429, 0.9627, 0.7581], ["O", 0.4662, 0.9037, 0.0826], ["La", 0.6776, 0.5474, 0.5273], ["O", 0.7991, 0.4301, 0.6593], ["O", 0.7742, 0.9812, 0.6199], ["Ga", 0.9879, 0.2435, 0.5441], ["Ga", 0.3286, 0.6451, 0.4245], ["O", 0.6939, 0.9175, 0.8104], ["Ga", 0.6851, 0.8434, 0.6552], ["Ga", 0.735, 0.4211, 0.02], ["O", 0.9787, 0.7104, 0.4311], ["N", 0.6184, 0.315, 0.0609], ["O", 0.3787, 0.6515, 0.2742], ["Ga", 0.2576, 0.6792, 0.1749], ["O", 0.1074, 0.7638, 0.8795], ["N", 0.0732, 0.9488, 0.477], ["O", 0.2006, 0.8315, 0.1617], ["O", 0.5057, 0.3053, 0.3283], ["N", 0.4044, 0.4328, 0.1469], ["O", 0.8216, 0.2158, 0.5425], ["O", 0.4857, 0.5039, 0.9096], ["O", 0.8028, 0.5225, 0.1204], ["Ga", 0.7057, 0.1931, 0.9817], ["Ga", 0.7153, 0.0712, 0.5084], ["Ga", 0.2603, 0.3082, 0.8824], ["Ga", 0.7193, 0.296, 0.6614], ["N", 0.5537, 0.1021, 0.5078], ["O", 0.3644, 0.1176, 0.346], ["O", 0.9906, 0.1761, 0.393], ["O", 0.3701, 0.1763, 0.1188], ["N", 0.5195, 0.87, 0.6356], ["O", 0.1091, 0.7506, 0.6566], ["O", 0.7196, 0.7, 0.7379], ["Ga", 0.006, 0.6853, 0.7784], ["Ga", 0.761, 0.4673, 0.2681], ["O", 0.4129, 0.093, 0.7482], ["La", 0.3788, 0.5026, 0.6664], ["Ga", 0.6061, 0.8057, 0.0923], ["Ga", 0.2789, 0.033, 0.8327], ["Ga", 0.5037, 0.0482, 0.356], ["Ga", 0.4934, 0.5485, 0.2202], ["Ga", 0.2399, 0.3605, 0.4675], ["Ga", 0.7715, 0.7881, 0.8664], ["O", 0.5643, 0.5336, 0.6843], ["O", 0.9627, 0.7029, 0.1499]]}, "structure_after_r2scan": {"lattice_angstrom": [[11.632, 0.213, 0.167], [0.213, 11.653, 0.18], [0.167, 0.18, 11.701]], "sites_fractional": [["La", 0.2589, 0.9512, 0.3441], ["O", 0.2018, 0.322, 0.0245], ["Ga", 0.1077, 0.2421, 0.2899], ["N", 0.6813, 0.1879, 0.7855], ["Ga", 0.9316, 0.0712, 0.0119], ["O", 0.1584, 0.5645, 0.1965], ["O", 0.963, 0.9049, 0.2622], ["Ga", 0.222, 0.7803, 0.7785], ["Ga", 0.0874, 0.4214, 0.7002], ["O", 0.8893, 0.6536, 0.9051], ["O", 0.9849, 0.5495, 0.7191], ["O", 0.5491, 0.6611, 0.1139], ["Ga", 0.4652, 0.6366, 0.9857], ["Ga", 0.8317, 0.2137, 0.361], ["O", 0.0409, 0.1805, 0.0248], ["Ga", 0.3222, 0.8701, 0.0174], ["O", 0.296, 0.9999, 0.565], ["La", 0.829, 0.7517, 0.3271], ["O", 0.5654, 0.1, 0.9691], ["Ga", 0.0163, 0.9115, 0.8553], ["O", 0.8323, 0.2926, 0.986], ["O", 0.8483, 0.5427, 0.3647], ["O", 0.4706, 0.6455, 0.4999], ["Ga", 0.6142, 0.2603, 0.2214], ["O", 0.741, 0.4845, 0.8711], ["O", 0.6034, 0.3456, 0.5546], ["Ga", 0.9165, 0.6042, 0.0483], ["O", 0.467, 0.8899, 0.3844], ["N", 0.3338, 0.8756, 0.8524], ["N", 0.5853, 0.0969, 0.2239], ["O", 0.0093, 0.9296, 0.0179], ["Ga", 0.0412, 0.8348, 0.1411], ["Ga", 0.8693, 0.4525, 0.7767], ["O", 0.9115, 0.8319, 0.7764], ["O", 0.226, 0.4271, 0.7732], ["O", 0.7356, 0.7932, 0.0205], ["Ga", 0.3623, 0.3049, 0.2403], ["Ga", 0.4975, 0.2601, 0.4847], ["O", 0.6903, 0.7633, 0.4989], ["N", 0.0799, 0.3732, 0.5458], ["Ga", 0.4719, 0.3759, 0.0099], ["O", 0.2642, 0.0291, 0.9981], ["Ga", 0.0916, 0.7833, 0.5131], ["La", 0.0546, 0.5238, 0.3784], ["N", 0.922, 0.0628, 0.8475], ["O", 0.5455, 0.7193, 0.8736], ["Ga", 0.6316, 0.5915, 0.8117], ["O", 0.026, 0.3648, 0.2223], ["Ga", 0.4793, 0.0717, 0.1032], ["O", 0.7882, 0.0798, 0.0807], ["Ga", 0.4518, 0.7976, 0.7687], ["O", 0.1444, 0.1057, 0.2216], ["Ga", 0.1418, 0.0119, 0.605], ["Ga", 0.5283, 0.7928, 0.4934], ["O", 0.6201, 0.5359, 0.3135], ["O", 0.0172, 0.4752, 0.0144], ["O", 0.1919, 0.1756, 0.8238], ["N", 0.9903, 0.3324, 0.8055], ["O", 0.4191, 0.2911, 0.8825], ["Ga", 0.0294, 0.1723, 0.791], ["Ga", 0.9867, 0.3257, 0.9709], ["O", 0.6838, 0.8637, 0.2306], ["O", 0.3263, 0.7008, 0.0251], ["O", 0.0469, 0.1399, 0.6365], ["O", 0.3669, 0.3095, 0.5633], ["Ga", 0.7282, 0.0139, 0.2193], ["Ga", 0.5206, 0.1659, 0.83], ["O", 0.2276, 0.7593, 0.427], ["N", 0.8019, 0.051, 0.3632], ["N", 0.2284, 0.3305, 0.33], ["Ga", 0.1307, 0.435, 0.1208], ["Ga", 0.7781, 0.0411, 0.7724], ["O", 0.256, 0.52, 0.4976], ["Ga", 0.9629, 0.002, 0.3839], ["Ga", 0.2038, 0.1529, 0.0793], ["Ga", 0.4455, 0.016, 0.6111], ["N", 0.7531, 0.3114, 0.2724], ["O", 0.346, 0.684, 0.7314], ["O", 0.1433, 0.9627, 0.7599], ["O", 0.4617, 0.9084, 0.094], ["La", 0.6775, 0.5433, 0.518], ["O", 0.8019, 0.4159, 0.6442], ["O", 0.7747, 0.978, 0.6186], ["Ga", 0.9816, 0.2492, 0.5432], ["Ga", 0.3316, 0.6411, 0.43], ["O", 0.6935, 0.916, 0.813], ["Ga", 0.6877, 0.8433, 0.6618], ["Ga", 0.7331, 0.4173, 0.0172], ["O", 0.9862, 0.7009, 0.4425], ["N", 0.6168, 0.3132, 0.0599], ["O", 0.3742, 0.6426, 0.2774], ["Ga", 0.264, 0.6714, 0.1687], ["O", 0.1028, 0.7587, 0.8839], ["N", 0.0741, 0.9457, 0.4811], ["O", 0.2032, 0.8267, 0.1574], ["O", 0.4968, 0.305, 0.3293], ["N", 0.4054, 0.4389, 0.1435], ["O", 0.8157, 0.2114, 0.538], ["O", 0.503, 0.5048, 0.9129], ["O", 0.7913, 0.5218, 0.1133], ["Ga", 0.7021, 0.189, 0.9812], ["Ga", 0.7163, 0.0697, 0.5065], ["Ga", 0.2589, 0.3068, 0.872], ["Ga", 0.7126, 0.2892, 0.6548], ["N", 0.553, 0.1005, 0.5056], ["O", 0.3602, 0.1055, 0.342], ["O", 0.9907, 0.1848, 0.3927], ["O", 0.3651, 0.1887, 0.1211], ["N", 0.5222, 0.8679, 0.6384], ["O", 0.1157, 0.7419, 0.6634], ["O", 0.7307, 0.7021, 0.7382], ["Ga", 0.9995, 0.6915, 0.7825], ["Ga", 0.7617, 0.4686, 0.2639], ["O", 0.4156, 0.0894, 0.7513], ["La", 0.3896, 0.5, 0.6698], ["Ga", 0.6057, 0.811, 0.1052], ["Ga", 0.2779, 0.0312, 0.8323], ["Ga", 0.5033, 0.0443, 0.3591], ["Ga", 0.495, 0.5453, 0.2204], ["Ga", 0.2396, 0.3557, 0.4842], ["Ga", 0.7801, 0.7836, 0.8724], ["O", 0.5755, 0.5353, 0.6852], ["O", 0.9596, 0.7008, 0.1581]]}, "run_times": ["r²SCAN and HSE06 on the channel's crystal in our DFT code (8 atoms): 8 s on 16 vCPUs (Intel Xeon).", "melt, quench and vibrations of the glass with PET-MAD, 6 runs (123 atoms): 1,243 to 2,451 s each on 4 vCPUs (AMD EPYC, Intel Xeon).", "r²SCAN relaxation of the glass in our DFT code, 6 runs (123 atoms): 199 to 1,903 s each on 16 vCPUs (AMD EPYC, Intel Xeon).", "levels of the glass in our DFT code, once with HSE06 and twice with dielectric-dependent PBE0, 6 runs (123 atoms): 546 to 1,422 s each on 16 vCPUs (AMD EPYC, Intel Xeon).", "melt and quench of the insulator on the channel with PET-MAD, 10 runs (297 atoms): 758 to 3,439 s each on 16 vCPUs (AMD EPYC, Intel Xeon).", "r²SCAN relaxation of the stack in our DFT code, 10 runs (393 atoms): 201 to 845 s each on 16 vCPUs (AMD EPYC, Intel Xeon)."]}